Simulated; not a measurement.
{"formula": "Cs3Sm2BiTe6", "space_group": "C2/m", "property": "effective masses", "method": {"name": "r²SCAN+rVV10 without spin–orbit coupling or phonons, as the bare bands' conductivity masses, averaged over each edge's carriers at 300 K", "program": "Our DFT code and BoltzTraP2 26.3.1", "known_error": "Without spin–orbit coupling, masses in compounds of Tl, Pb, Bi, Po or At can be far off, and in our tests on two lead chalcogenides were about four times the measured ones or more."}, "notes": ["A carrier's mass is the harmonic mean over directions.", "The distance to the next band is the least at one k-point, among the states within 0.1 eV of the edge.", "Spin–orbit coupling on its heavy atoms can change the masses markedly.", "Real 4f levels, which are left out, can lie within the gap, and then take the place of a band edge.", "Coordinates of k are in the reciprocal axes of the conventional cell.", "The remaining notes are on the crystal's structure and ground state.", "Sm is calculated as trivalent, with its 4f electrons held in the core, so their moment and levels are left out. Its PAW file is pslibrary's, regenerated with an added f projector that was set by agreement with VASP.", "Sm's empty 4f level may really lie below the conduction band, and narrow the gap.", "Without spin–orbit coupling, the gap in r²SCAN+rVV10 of a compound of Pb, Bi or Po can be far wider than the real one, as it is in PbTe and Bi₂Te₃.", "With spin–orbit coupling a gap in r²SCAN+rVV10 is usually too narrow, so it needn't be nearer the real one than the gap without.", "The ground state's values with spin–orbit coupling are our DFT code's without it, plus the changes that VASP finds in r²SCAN, since our DFT code can't add it with our PAW files that hold 4f electrons in the core."], "caution": "The crystal's structure or ground state is in some doubt; see the notes after the results.", "values": {"electron_mass_mₑ": 0.72, "electron_masses_by_direction_mₑ": {"at 7° from the normal to the ab plane": 0.57, "along b": 0.8, "at 7° from a": 0.86}, "electron_density_of_states_mass_mₑ": 1.3, "effective_density_of_conduction_states_at_300_K_per_cm3": 3.9e+19, "conduction_bottom_at": "zone-boundary point k = (0, 1, 0)", "distance_to_the_next_conduction_band_eV": 0.2, "hole_mass_mₑ": 1.7, "hole_masses_by_direction_mₑ": {"along b": 1.3, "at 2° from a": 1.4, "at 2° from the normal to the ab plane": 4.5}, "hole_density_of_states_mass_mₑ": 3.7, "effective_density_of_valence_states_at_300_K_per_cm3": 1.8e+20, "valence_top_at": "near k = (0.01, 0.21, −0.03)", "distance_to_the_next_valence_band_eV": 0.0}, "structure": {"cell": {"a": 7.942, "b": 13.757, "c": 9.24, "beta": 106.65}, "sites": [["Cs", "2a", 0, 0, 0], ["Cs", "4g", 0, 0.333, 0], ["Sm", "4h", 0, 0.1667, 0.5], ["Bi", "2d", 0, 0.5, 0.5], ["Te", "4i", 0.2311, 0, 0.6946], ["Te", "8j", 0.2317, 0.3331, 0.6943]], "relaxed_in": "r²SCAN+rVV10", "starting_structure": "a calculated one from the Alexandria database"}, "ground_state": {"method": "r²SCAN+rVV10", "program": "our DFT code", "energy_above_hull_meV_per_atom": 5, "magnetic_order_without_4f_moments": "none"}, "notes_on_the_results": {"notes": ["The remaining notes are on the crystal's structure and ground state.", "The ground state's band edges weren't searched for again with spin–orbit coupling, so its gap with that may be too wide."]}, "run_times": {"this_property": ["Our DFT code, r²SCAN+rVV10 single point with band energies, 6 runs (12 atoms, 3×3×3 k-mesh): from 6 s (bands at 42 k-points) to 82 s (bands at 261 k-points) on 16 vCPUs, summing to 3.7 min.", "Our DFT code, r²SCAN+rVV10 single point with band energies (12 atoms, 3×3×3 k-mesh, bands at 1 k-point): 14 s on 4 vCPUs (Intel Xeon).", "BoltzTraP2, band interpolation and Boltzmann transport (12 atoms, 7 bands, 560 irreducible k-points): 21 s on 4 vCPUs (Intel Xeon).", "Together these used 62 vCPU-minutes."]}}